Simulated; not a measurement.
{"material": "amorphous La₀.₈Al₀.₂O₁.₂₉N₀.₁₄ on Si₃Ge", "family": "amorphous insulators on silicon, germanium and other cubic channels", "design": {"channel": "Si3Ge", "host": "La", "guest": "Al", "share": 0.2, "nitrogen": 0.1}, "what": "one cell of amorphous La₀.₈Al₀.₂O₁.₂₉N₀.₁₄", "formula": "Al8La32N6O51", "method": "Quenched from the melt with the learned potential PET-MAD, which also gave the vibrations, and relaxed with its cell in r²SCAN (our DFT code). The gap with vibrations is from one snapshot, so its difference from the gap at rest is noisy. A gap is at Γ. It passes over one filled level for every 20 anions, and up to as many empty ones that are spread over fewer than ten atoms. The optical permittivity is from r²SCAN in VASP.", "check_against_measurements": {"summary": "This method failed its check, against internal photoemission from one group on 12 channels and photoemission from seven groups on silicon. Between channels, a change in the insulator's conduction edge over the channel's valence edge was 0.68 eV off (root mean square), where 0.5 was allowed and predicting no change gives 0.70. A change of insulator was 0.69 eV off for electrons, against 0.64, and 0.87 for holes, against 0.92. Without silica, both were about twice as far off as predicting no change. Against internal photoemission, the conduction edges of insulators other than silica lay 0.5 eV too low on silicon, on average, and 0.5 eV too high on germanium. Barriers for holes were 0.7 eV too high on average, and Al₂O₃'s and HfO₂'s on silicon 0.9 to 2.3 eV too high. Nine of the alloy channels weren't compared, SiGe among them. The channel's gap, which the barrier for electrons subtracts, is unchecked, as are the density, the permittivity and the bonds.", "properties": {}}, "caveats": ["By our own rule, a cell is partly crystallised if its cations' strongest Bragg peak is over half a perfect crystal's. Glassy ones have 0.15 to 0.4 of it, and some lie between.", "The hybrid's gaps of these glasses can miss those of real films by about 2 eV either way. Silica's is 9.9 eV against a measured 8.9 (Afanas'ev and Stesmans, 2000)."], "quench_ps": 13.8, "partly_crystallised": false, "density_g_cm3": 5.555, "optical_permittivity_zz": 4.114, "gap_ev": {"r2scan": 3.057, "hse06": 3.911, "dielectric_dependent_pbe0": 4.586, "dielectric_dependent_pbe0_with_vibrations": 4.386}, "cations": {"Al": {"anions_around": 4.0, "median_bond_angstrom": 1.784}, "La": {"anions_around": 6.094, "median_bond_angstrom": 2.464}}, "largest_force_left_ev_angstrom": 0.039, "structure_from_learned_potential": {"lattice_angstrom": [[11.839, 0.0, 0.0], [0.0, 11.839, 0.0], [0.0, 0.0, 11.839]], "sites_fractional": [["O", 0.9602, 0.0181, 0.2456], ["La", 0.0416, 0.606, 0.2065], ["Al", 0.0588, 0.7854, 0.463], ["Al", 0.2811, 0.3995, 0.9416], ["O", 0.8595, 0.5451, 0.596], ["O", 0.8087, 0.7511, 0.9905], ["O", 0.1582, 0.4879, 0.324], ["La", 0.5308, 0.9251, 0.0931], ["O", 0.5916, 0.8966, 0.9034], ["La", 0.1553, 0.3125, 0.2263], ["O", 0.3607, 0.9367, 0.9843], ["La", 0.2015, 0.6264, 0.6974], ["La", 0.1369, 0.2761, 0.7214], ["O", 0.1643, 0.4419, 0.6157], ["O", 0.6972, 0.7634, 0.5356], ["O", 0.5687, 0.9996, 0.2748], ["O", 0.1498, 0.1076, 0.8572], ["La", 0.313, 0.6308, 0.3521], ["O", 0.9549, 0.7538, 0.5633], ["O", 0.5596, 0.7599, 0.7122], ["O", 0.7213, 0.9894, 0.0873], ["Al", 0.906, 0.6628, 0.6776], ["O", 0.5238, 0.7207, 0.0527], ["La", 0.0041, 0.4279, 0.4884], ["O", 0.0827, 0.8873, 0.7442], ["La", 0.8471, 0.8501, 0.1642], ["La", 0.4176, 0.8815, 0.8031], ["N", 0.0013, 0.7561, 0.3228], ["O", 0.4814, 0.0301, 0.5318], ["La", 0.3389, 0.6529, 0.0253], ["O", 0.2244, 0.7129, 0.1893], ["O", 0.4229, 0.5544, 0.2024], ["La", 0.725, 0.378, 0.384], ["N", 0.0186, 0.6195, 0.7786], ["La", 0.3071, 0.3647, 0.4873], ["La", 0.9969, 0.1056, 0.4279], ["La", 0.7009, 0.061, 0.8797], ["O", 0.7016, 0.9704, 0.6721], ["N", 0.2923, 0.0072, 0.6753], ["La", 0.8034, 0.3922, 0.7269], ["O", 0.3242, 0.7095, 0.8302], ["O", 0.4635, 0.1519, 0.1077], ["O", 0.4719, 0.1089, 0.7946], ["La", 0.5532, 0.6065, 0.5719], ["La", 0.5903, 0.8826, 0.4267], ["La", 0.1287, 0.8981, 0.226], ["La", 0.4992, 0.3279, 0.7654], ["O", 0.6458, 0.5621, 0.4008], ["O", 0.0896, 0.9327, 0.4599], ["La", 0.6149, 0.6148, 0.2043], ["O", 0.2684, 0.3093, 0.0595], ["O", 0.1907, 0.7269, 0.507], ["O", 0.8318, 0.629, 0.179], ["O", 0.6478, 0.4145, 0.1959], ["O", 0.8877, 0.0086, 0.8478], ["La", 0.8253, 0.3672, 0.0977], ["La", 0.7507, 0.098, 0.2562], ["La", 0.8241, 0.6707, 0.4098], ["N", 0.9909, 0.3512, 0.8315], ["O", 0.0529, 0.1009, 0.644], ["O", 0.1831, 0.5052, 0.9132], ["O", 0.1118, 0.2669, 0.4231], ["O", 0.9673, 0.5461, 0.0102], ["Al", 0.4105, 0.1055, 0.6498], ["La", 0.6715, 0.1427, 0.5676], ["La", 0.9797, 0.1681, 0.9527], ["La", 0.9785, 0.803, 0.8884], ["O", 0.792, 0.2152, 0.9881], ["O", 0.3024, 0.3037, 0.8312], ["O", 0.3783, 0.5389, 0.5247], ["O", 0.8381, 0.3055, 0.548], ["N", 0.8113, 0.7638, 0.7512], ["O", 0.9049, 0.4958, 0.3472], ["O", 0.0259, 0.821, 0.0781], ["O", 0.6155, 0.4812, 0.7099], ["O", 0.4126, 0.4661, 0.967], ["La", 0.4628, 0.3617, 0.1385], ["Al", 0.8375, 0.6129, 0.0327], ["Al", 0.1501, 0.0184, 0.7323], ["La", 0.3339, 0.1293, 0.9542], ["O", 0.6961, 0.7883, 0.285], ["O", 0.7298, 0.5299, 0.9786], ["O", 0.6238, 0.2064, 0.3837], ["O", 0.2842, 0.0044, 0.3217], ["N", 0.4216, 0.2535, 0.6006], ["O", 0.4347, 0.7715, 0.4337], ["La", 0.2906, 0.912, 0.4968], ["Al", 0.0338, 0.4979, 0.8803], ["O", 0.6818, 0.2358, 0.7427], ["Al", 0.6918, 0.8206, 0.6738], ["La", 0.9097, 0.9486, 0.6521], ["La", 0.6458, 0.6933, 0.8869], ["La", 0.4378, 0.1305, 0.328], ["O", 0.3512, 0.3076, 0.2971], ["O", 0.0128, 0.2891, 0.1017], ["O", 0.8122, 0.0434, 0.4639], ["O", 0.8337, 0.2653, 0.2687]]}, "structure_after_r2scan": {"lattice_angstrom": [[11.768, 0.048, -0.195], [0.048, 11.983, -0.403], [-0.195, -0.403, 11.805]], "sites_fractional": [["O", 0.9577, 0.0068, 0.2569], ["La", 0.0476, 0.5852, 0.2063], ["Al", 0.0609, 0.7744, 0.4612], ["Al", 0.2723, 0.3868, 0.9513], ["O", 0.8172, 0.5519, 0.6061], ["O", 0.8142, 0.7391, 0.9908], ["O", 0.1757, 0.4794, 0.3106], ["La", 0.5447, 0.9167, 0.0917], ["O", 0.5974, 0.8957, 0.8978], ["La", 0.1507, 0.2978, 0.2357], ["O", 0.3724, 0.9334, 0.9897], ["La", 0.1801, 0.6572, 0.6931], ["La", 0.1559, 0.2744, 0.6958], ["O", 0.1701, 0.4639, 0.6193], ["O", 0.7084, 0.7777, 0.5292], ["O", 0.5731, 0.0008, 0.2821], ["O", 0.1525, 0.0722, 0.8881], ["La", 0.3234, 0.6335, 0.3451], ["O", 0.9693, 0.7185, 0.56], ["O", 0.5587, 0.7664, 0.6944], ["O", 0.7304, 0.9909, 0.0925], ["Al", 0.8948, 0.6629, 0.6789], ["O", 0.5311, 0.7116, 0.0345], ["La", 0.9858, 0.4301, 0.5242], ["O", 0.0935, 0.872, 0.7394], ["La", 0.8521, 0.844, 0.1689], ["La", 0.416, 0.8737, 0.8055], ["N", 0.0043, 0.7506, 0.315], ["O", 0.4726, 0.0374, 0.5331], ["La", 0.34, 0.6387, 0.0155], ["O", 0.2202, 0.6993, 0.1756], ["O", 0.4283, 0.5569, 0.1926], ["La", 0.7226, 0.38, 0.3788], ["N", 0.0073, 0.6195, 0.7818], ["La", 0.3075, 0.3836, 0.4922], ["La", 0.0225, 0.0966, 0.4254], ["La", 0.6987, 0.0665, 0.8739], ["O", 0.6997, 0.9805, 0.6691], ["N", 0.2966, 0.0088, 0.6905], ["La", 0.7917, 0.4035, 0.753], ["O", 0.3232, 0.7063, 0.8282], ["O", 0.4569, 0.1499, 0.1245], ["O", 0.4825, 0.1189, 0.8033], ["La", 0.585, 0.5977, 0.5752], ["La", 0.583, 0.8808, 0.4231], ["La", 0.138, 0.8813, 0.2206], ["La", 0.489, 0.3374, 0.7823], ["O", 0.6504, 0.5674, 0.3853], ["O", 0.0706, 0.9211, 0.4883], ["La", 0.6195, 0.6081, 0.1856], ["O", 0.2615, 0.3069, 0.0701], ["O", 0.2009, 0.7321, 0.498], ["O", 0.8323, 0.6041, 0.1684], ["O", 0.6469, 0.4087, 0.1837], ["O", 0.8902, 0.0153, 0.8375], ["La", 0.827, 0.3629, 0.0975], ["La", 0.757, 0.0945, 0.2669], ["La", 0.8243, 0.6684, 0.4002], ["N", 0.0015, 0.3574, 0.8048], ["O", 0.0573, 0.0962, 0.6673], ["O", 0.1889, 0.5033, 0.9237], ["O", 0.1057, 0.2779, 0.4557], ["O", 0.9778, 0.5352, 0.008], ["Al", 0.4103, 0.1097, 0.6613], ["La", 0.6814, 0.1567, 0.5688], ["La", 0.9886, 0.1864, 0.9174], ["La", 0.9673, 0.8264, 0.8859], ["O", 0.798, 0.226, 0.9611], ["O", 0.2878, 0.2846, 0.8414], ["O", 0.4103, 0.545, 0.502], ["O", 0.8142, 0.3163, 0.5555], ["N", 0.8099, 0.7762, 0.7478], ["O", 0.9134, 0.4924, 0.3639], ["O", 0.0251, 0.8404, 0.0733], ["O", 0.5995, 0.4974, 0.7338], ["O", 0.4131, 0.4403, 0.9676], ["La", 0.4556, 0.3545, 0.1518], ["Al", 0.8469, 0.6015, 0.0199], ["Al", 0.1536, 0.0075, 0.7478], ["La", 0.3364, 0.1222, 0.9589], ["O", 0.6922, 0.7858, 0.274], ["O", 0.7446, 0.5193, 0.9456], ["O", 0.6161, 0.2167, 0.3902], ["O", 0.231, 0.0409, 0.3457], ["N", 0.3887, 0.2571, 0.6183], ["O", 0.4074, 0.8099, 0.3877], ["La", 0.2799, 0.925, 0.4997], ["Al", 0.0419, 0.4997, 0.8729], ["O", 0.6714, 0.2518, 0.7452], ["Al", 0.6897, 0.8336, 0.6712], ["La", 0.9124, 0.9486, 0.6383], ["La", 0.6499, 0.6888, 0.873], ["La", 0.4319, 0.1283, 0.3357], ["O", 0.3519, 0.3015, 0.3088], ["O", 0.0133, 0.2897, 0.0975], ["O", 0.8293, 0.0536, 0.4748], ["O", 0.8303, 0.2638, 0.2637]]}, "run_times": ["r²SCAN and HSE06 on the channel's crystal in our DFT code (8 atoms): 120 s on 16 vCPUs (Intel Xeon).", "melt, quench and vibrations of the glass with PET-MAD, 6 runs (97 atoms): 1,445 to 1,793 s each on 4 vCPUs (AMD EPYC).", "r²SCAN relaxation of the glass in our DFT code, 6 runs (97 atoms): 278 to 640 s each on 16 vCPUs (AMD EPYC, Intel Xeon).", "levels of the glass in our DFT code, once with HSE06 and twice with dielectric-dependent PBE0, 6 runs (97 atoms): 256 to 972 s each on 16 vCPUs (AMD EPYC, Intel Xeon).", "melt and quench of the insulator on the channel with PET-MAD, 10 runs (213 atoms): 917 to 1,190 s each on 16 vCPUs (AMD EPYC, Intel Xeon).", "r²SCAN relaxation of the stack in our DFT code, 10 runs (213 atoms): 337 to 644 s each on 16 vCPUs (Intel Xeon)."]}